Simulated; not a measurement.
{"series": "Selective deposition: each precursor, with no inhibitor, on two surfaces. The first is bare Ru(0001), and the second is amorphous InGaZnO₄ with 6.9 OH per nm²", "what_changes": "the precursor", "about": "These values are gathered from the members' own records, and the series may have further members that aren't given here. A pair of members is compared in the methods that have both. The methods disagree on it if two put it in opposite orders, each by more than any stated margin, and it's otherwise too close to tell if one is within that margin. Signs are counted likewise. A percentage is null where the mean size is within the margin. Agreement between methods doesn't show that they're right.", "quantities": [{"quantity": "log₁₀ of the precursor's uptake on the first surface over that on the second, at 250 °C", "methods_and_checks": ["Plane-wave PAW DFT, on periodic slabs. Learned potentials quenched any glass and proposed the poses and paths, and r²SCAN+rVV10 refined the lowest, so it gives the structures, bond lengths and charges. The other functionals' energies are single points on those structures, with hybrids only where the slab has a gap. A lower pose or path may exist, and only a few sorts of first reaction were searched. Rates are by transition-state theory, with the precursor at 10 Pa, and some vibrations only estimated. They can't exceed the collisions, so methods that reach that limit agree whatever their barriers. The precursor's uptake is how often an empty site gains it for at least a second. Where the bound molecule stays that long, every collision is assumed to count, less any that a calculated saddle before that state turns back. Otherwise it's the collisions times the chance of its likeliest reaction that leaves its central atom there. It has a range where a product can fall back or carry that atom off, or where the whole molecule, if it ignored its neighbours, would fill most sites but leaves within a second, as the further step that uses that state up takes a second or no time. Where r²SCAN+rVV10 has a by-product leave within that second, its calculated exit is the further step, and gives no range. A method that gives a member such a range has no value for it, so the tallies leave it out, and can overstate the agreement. An H that splits off on a metal is assumed not to return. rev-vdW-DF2 and optB88-vdW are close kin, so their agreement shows little. A star marks what is bound to the surface, and ·H a molecule or ligand that has taken up a hydrogen. This method's transition states missed our check against measurements: r²SCAN+rVV10 put 18 of 19, mostly of small molecules on silicon and metals, lower against the gas than experiments do, and was off by 0.38 eV on average (76% of their mean size, or 3.7 decades in a rate at 250 °C), and rev-vdW-DF2 by 0.30 eV (59%). A second check judged r²SCAN+rVV10's mean errors by pass marks that we fixed beforehand. Its measurements are mostly of small molecules, and its desorptions mostly of weakly bound ones, near 200 K. The 55 free-energy barriers to desorption from metals were 22% off, mostly too high, which passes, but is no better than guessing one value for all (rev-vdW-DF2 was 30% off, mostly too low, and misses). Without Au and Ag r²SCAN+rVV10's error is 32%, which would miss. The 31 on bare oxides and graphite were 18% off, which passes (rev-vdW-DF2 was 29% off, and misses). The 20 prefactors of desorption were 1.5 decades off, mostly too high, which only just passes, but is no better than guessing one value for all. The 16 free-energy barriers to a first reaction on metals were 26% off, mostly too low, which misses (rev-vdW-DF2 was 26% off, mostly too low, and misses). The 14 free-energy barriers to a layer's decomposition on metals were 51% off, mostly too high, which misses, and is no better than guessing one value for all (rev-vdW-DF2 was 50% off, and misses). The worst was four times too high, in a perfect layer that left its fragments no free site, and 3 more layers gave no value. The 10 chances that a precursor reacts at a collision were 4.2 decades off, too high in 8, which misses, and is no better than guessing one value for all (rev-vdW-DF2 was 4.0 decades off, too high in 8, and misses). About half of those references are our estimates from the dose that saturates a face, whereas the calculation is for its best site. The 12 chances that H₂ or CH₄ reacts at a collision with a metal were 1.6 decades off, too high in 12, which passes (rev-vdW-DF2 was 1.0 decades off, too high in 10, and passes). The 43 full layers' densities were 27% off, which misses. On metals the outcome was right for 42 of 43 molecules that react on heating, and 18 of 27 that leave whole, which misses. Another 5 of its slowest cases hadn't ended. No rate was checked for a precursor of Mo, Ru or Hf, on a native oxide, or for any precursor on a layer. Such calculations failed our test of whether they predict a measured selectivity. A kinetic rule, which we fixed beforehand, turned their energies into a call of growth on one surface, on the other, or with no selectivity. It was right for 22 of 50 published cases (44%), where always saying “no selectivity” is right for 25. Of the 25 selective cases it got 6 and had 3 backwards, and it called 9 of the other 25 selective. Where all the functionals agreed it was right for 19 of 38. On 24 further cases it got 11, as does that same guess. This tests the slabs, the energies and that rule together, and says nothing of any one energy's accuracy. The simpler comparisons of rates that are given here weren't tested themselves, and neither they nor the methods' agreement should be read as a forecast of whether or where a film grows. Each surface is one small, ideal patch, which is taken to stay as it is. A rate is that of the most reactive site that was found, however scarce, so a face with few such sites can seem as reactive as one with many. Steps, grain boundaries, dirt, later reactions, the precursor's decomposition in the gas and the growth of nuclei are left out, so a ratio of first steps' rates isn't a film's selectivity."], "members": [{"member": "Ru(PhEt)(Et-chd) [(1-ethyl-1,4-cyclohexadiene)(ethylbenzene)ruthenium]", "note": "By r²SCAN+rVV10, on Ru(0001) the precursor binds by 3.4 eV and stays, and is assumed to be taken up at every collision, which is an upper limit, as any barrier on its way in is left out. On Ru(0001) its bound state already has a bond far longer than in the gas, and so is partly reacted. On InGaZnO₄ the precursor is taken up by reacting (Ru(PhEt)(Et-chd) → Ru(PhEt)* + Et-chd), at about 10^-6 s⁻¹, or at about 10^-2 s⁻¹ if the product of another path (O–H* + Ru(PhEt)(Et-chd) → O–Ru(PhEt)(Et-chd·H)*), which can fall back, is used up at once. On InGaZnO₄ that reaction may have an easier way than the one that is given, so the rate may be too low. Its calculated uptake is at least tenfold faster on Ru(0001) by all 3 methods. Its binding on Ru(0001) has these doubts. The bound molecule comes within 2.3 Å of its periodic image, so its energy includes that contact. The bound molecule has a bond far longer than in the gas (Ru–C, by 91%), so it's only loosely called whole. Its binding, and the barriers that count from it, are those of a molecule that has already opened or partly come apart. Its binding on InGaZnO₄ has these doubts. The bound molecule comes within 2.5 Å of its periodic image, so its energy includes that contact. Its reaction on InGaZnO₄ has these doubts. Its saddle is very loose, or another motion's."}, {"member": "Ru(dmbd)(CO)₃ [tricarbonyl(2,3-dimethylbutadiene)ruthenium]", "note": "By r²SCAN+rVV10, on Ru(0001) the precursor binds by 4.1 eV and stays, and is assumed to be taken up at every collision, which is an upper limit, as any barrier on its way in is left out. On InGaZnO₄ the precursor is taken up by reacting (Ru(dmbd)(CO)₃ → Ru(dmbd)(CO)₂* + CO), at about 10^-7 s⁻¹, or at about 10^-3 s⁻¹ if the product of another path (Ru(dmbd)(CO)₃ → RuC₉H₁₀O₃*, with new covalent bonds), which can fall back, is used up at once. Its calculated uptake is at least tenfold faster on Ru(0001) by all 3 methods."}, {"member": "Ru(tmm)(CO)₃ [tricarbonyl(trimethylenemethane)ruthenium]", "note": "By r²SCAN+rVV10, on Ru(0001) the precursor binds by 4.2 eV and stays, and is assumed to be taken up at every collision, which is an upper limit, as any barrier on its way in is left out. On Ru(0001) its bound state already has a bond far longer than in the gas, and so is partly reacted. On InGaZnO₄ the precursor is taken up by reacting (O–H* + Ru(tmm)(CO)₃ → O–Ru(CO)₃(tmm·H)*), at about 10^-7 s⁻¹, or at about 10^-4 s⁻¹ if that product, which can fall back, is used up at once. On InGaZnO₄ that reaction may have an easier way than the one that is given, so the rate may be too low. Its calculated uptake is at least tenfold faster on Ru(0001) by all 3 methods. Its binding on Ru(0001) has these doubts. The bound molecule has a bond far longer than in the gas (Ru–C, by 61%), so it's only loosely called whole. Its binding, and the barriers that count from it, are those of a molecule that has already opened or partly come apart. Its reaction on InGaZnO₄ has these doubts. Its saddle is very loose, or another motion's. A path with a saddle 0.40 eV lower was passed over, for its poorer product or its other stages. Its reaction energy is that of a lower form of the product, to which no way was calculated."}, {"member": "RuO₄ [ruthenium tetroxide]", "note": "By r²SCAN+rVV10, on Ru(0001) the precursor binds by 4.8 eV and stays, and is assumed to be taken up at every collision, which is an upper limit, as any barrier on its way in is left out. On InGaZnO₄ the precursor is taken up by reacting (O–H* + RuO₄ → O–RuO₃(OH)* (one of its paths)), at about 10^-7 s⁻¹, or at about 10^-3 s⁻¹ if the product of another path (O–H* + RuO₄ → O–RuO₃(OH)* (one of its paths)), which can fall back, is used up at once. Its calculated uptake is at least tenfold faster on Ru(0001) by all 3 methods. Its binding on Ru(0001) has these doubts. The search for poses also met a reacted state (RuO₄ → RuO₂* + O* + O*) at about -6.7 eV in r²SCAN+rVV10, below the bound molecule and every product on the surface that is given. No path to it is given, so the molecule may be held more firmly than these values and rates suggest. One of its paths starts from a minimum at about -5.3 eV in r²SCAN+rVV10, which lies below the bound molecule but wasn't counted as whole. A molecule that settles there is held more firmly, and may face higher barriers, than is given. Its binding on InGaZnO₄ has these doubts. D3's coefficients for Ru switch near these structures, by a step of about 0.09 eV for each such atom, so HSE06-D3(BJ)'s values are less sure. Its reaction on InGaZnO₄ has these doubts. In its product's settled form a further bond (Ru–O) is 42% longer than in the gas, and so has all but parted. Its reaction energy is that of a lower form of the product, to which no way was calculated."}]}, {"quantity": "the precursor's binding energy on the first clean surface less that on the second, in eV, which is negative where the first binds it more strongly", "methods_and_checks": ["Plane-wave PAW DFT, on periodic slabs. Learned potentials quenched any glass and proposed the poses and paths, and r²SCAN+rVV10 refined the lowest, so it gives the structures, bond lengths and charges. The other functionals' energies are single points on those structures, with hybrids only where the slab has a gap. A lower pose or path may exist, and only a few sorts of first reaction were searched. This method's transition states missed our check against measurements: r²SCAN+rVV10 put 18 of 19, mostly of small molecules on silicon and metals, lower against the gas than experiments do, and was off by 0.38 eV on average (76% of their mean size, or 3.7 decades in a rate at 250 °C), and rev-vdW-DF2 by 0.30 eV (59%). A second check judged r²SCAN+rVV10's mean errors by pass marks that we fixed beforehand. Its measurements are mostly of small molecules, and its desorptions mostly of weakly bound ones, near 200 K. The 55 free-energy barriers to desorption from metals were 22% off, mostly too high, which passes, but is no better than guessing one value for all (rev-vdW-DF2 was 30% off, mostly too low, and misses). Without Au and Ag r²SCAN+rVV10's error is 32%, which would miss. The 31 on bare oxides and graphite were 18% off, which passes (rev-vdW-DF2 was 29% off, and misses). The 20 prefactors of desorption were 1.5 decades off, mostly too high, which only just passes, but is no better than guessing one value for all. The 16 free-energy barriers to a first reaction on metals were 26% off, mostly too low, which misses (rev-vdW-DF2 was 26% off, mostly too low, and misses). The 14 free-energy barriers to a layer's decomposition on metals were 51% off, mostly too high, which misses, and is no better than guessing one value for all (rev-vdW-DF2 was 50% off, and misses). The worst was four times too high, in a perfect layer that left its fragments no free site, and 3 more layers gave no value. The 10 chances that a precursor reacts at a collision were 4.2 decades off, too high in 8, which misses, and is no better than guessing one value for all (rev-vdW-DF2 was 4.0 decades off, too high in 8, and misses). About half of those references are our estimates from the dose that saturates a face, whereas the calculation is for its best site. The 12 chances that H₂ or CH₄ reacts at a collision with a metal were 1.6 decades off, too high in 12, which passes (rev-vdW-DF2 was 1.0 decades off, too high in 10, and passes). The 43 full layers' densities were 27% off, which misses. On metals the outcome was right for 42 of 43 molecules that react on heating, and 18 of 27 that leave whole, which misses. Another 5 of its slowest cases hadn't ended. No rate was checked for a precursor of Mo, Ru or Hf, on a native oxide, or for any precursor on a layer. These are calculated steps on ideal slabs, and no forecast of whether or where a film grows, even where the methods agree. A rule that we built on such steps called 22 of 50 published cases of selective deposition rightly (44%), where always saying “no selectivity” gets 25."], "members": [{"member": "Ru(PhEt)(Et-chd) [(1-ethyl-1,4-cyclohexadiene)(ethylbenzene)ruthenium]", "note": "Its binding on Ru(0001) has these doubts. The bound molecule comes within 2.3 Å of its periodic image, so its energy includes that contact. The bound molecule has a bond far longer than in the gas (Ru–C, by 91%), so it's only loosely called whole. Its binding, and the barriers that count from it, are those of a molecule that has already opened or partly come apart. Its binding on InGaZnO₄ has these doubts. The bound molecule comes within 2.5 Å of its periodic image, so its energy includes that contact. ", "r²SCAN+rVV10": -2.15, "rev-vdW-DF2": -1.79, "optB88-vdW": -1.4}, {"member": "Ru(dmbd)(CO)₃ [tricarbonyl(2,3-dimethylbutadiene)ruthenium]", "r²SCAN+rVV10": -3.22, "rev-vdW-DF2": -2.76, "optB88-vdW": -2.2}, {"member": "Ru(tmm)(CO)₃ [tricarbonyl(trimethylenemethane)ruthenium]", "note": "Its binding on Ru(0001) has these doubts. The bound molecule has a bond far longer than in the gas (Ru–C, by 61%), so it's only loosely called whole. Its binding, and the barriers that count from it, are those of a molecule that has already opened or partly come apart.", "r²SCAN+rVV10": -3.35, "rev-vdW-DF2": -2.82, "optB88-vdW": -2.25}, {"member": "RuO₄ [ruthenium tetroxide]", "note": "Its binding on Ru(0001) has these doubts. The search for poses also met a reacted state (RuO₄ → RuO₂* + O* + O*) at about -6.7 eV in r²SCAN+rVV10, below the bound molecule and every product on the surface that is given. No path to it is given, so the molecule may be held more firmly than these values and rates suggest. One of its paths starts from a minimum at about -5.3 eV in r²SCAN+rVV10, which lies below the bound molecule but wasn't counted as whole. A molecule that settles there is held more firmly, and may face higher barriers, than is given. Its binding on InGaZnO₄ has these doubts. D3's coefficients for Ru switch near these structures, by a step of about 0.09 eV for each such atom, so HSE06-D3(BJ)'s values are less sure.", "r²SCAN+rVV10": -3.85, "rev-vdW-DF2": -3.45, "optB88-vdW": -3.32}]}]}